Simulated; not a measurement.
{"formula": "La2TiRh3Ge4", "space_group": "P-4m2", "property": "electric field gradients and quadrupole couplings", "method": {"name": "r²SCAN", "program": "dft", "known_error": "In our tests on 74 crystals, 83 quadrupole couplings of various elements lay typically 10% from the measured ones, and within 25% four times in five, though small ones can be far off."}, "notes": ["The gradients are for atoms at rest. Vzz is the tensor's principal value of largest size. A coupling is the size of eQVzz/h, for the isotope's tabulated quadrupole moment Q (Stone, IAEA, INDC(NDS)-0833, 2021). A site's number counts its element's sites in the structure's order."], "caution": "Some of these results are doubtful; see the notes after them.", "values": {"sites": {"La": {"Vzz_1e21_V_per_m2": 3.62, "asymmetry": 0.5, "Vzz_axis": "along c", "isotope": "139La", "quadrupole_coupling_size_MHz": 18.0, "highest_NQR_line_MHz": 3.77}, "Ti": {"Vzz_1e21_V_per_m2": 1.53, "asymmetry": 0.0, "isotope": "49Ti", "quadrupole_coupling_size_MHz": 9.15, "highest_NQR_line_MHz": 1.96}, "Rh1": {"Vzz_1e21_V_per_m2": 2.63, "asymmetry": 0.0}, "Rh2": {"Vzz_1e21_V_per_m2": -3.69, "asymmetry": 0.1}, "Ge1": {"Vzz_1e21_V_per_m2": -6.9, "asymmetry": 0.0, "isotope": "73Ge", "quadrupole_coupling_size_MHz": 32.7, "highest_NQR_line_MHz": 5.45}, "Ge2": {"Vzz_1e21_V_per_m2": -8.29, "asymmetry": 0.0, "isotope": "73Ge", "quadrupole_coupling_size_MHz": 39.3, "highest_NQR_line_MHz": 6.55}, "Ge3": {"Vzz_1e21_V_per_m2": -5.34, "asymmetry": 0.7, "isotope": "73Ge", "quadrupole_coupling_size_MHz": 25.3, "highest_NQR_line_MHz": 4.04}}}, "structure": {"cell": {"a": 4.251, "c": 10.617}, "sites": [["La", "2g", 0, 0.5, 0.2598], ["Ti", "1a", 0, 0, 0], ["Rh", "1b", 0.5, 0.5, 0], ["Rh", "2g", 0, 0.5, 0.6197], ["Ge", "1c", 0.5, 0.5, 0.5], ["Ge", "1d", 0, 0, 0.5], ["Ge", "2g", 0, 0.5, 0.8587]], "relaxed_in": "r²SCAN", "starting_structure": "a calculated one from the Alexandria database"}, "ground_state": {"method": "r²SCAN", "program": "dft", "energy_above_hull_meV_per_atom": 67, "magnetic_order": "none"}, "notes_on_the_results": {"notes": ["At Ti, Rh1, Rh2, Ge1, Ge2 and Ge3, a coarser mesh of k-points may change the gradient by up to a quarter, or by 0.04 × 10²¹ V/m² where it is small."]}, "run_times": {"this_property": ["r²SCAN single point with electric field gradients (10 atoms, 2,000 k-points): 31 s on 16 vCPUs (AMD EPYC).", "r²SCAN single point with electric field gradients (10 atoms, 968 k-points): 58 s on 4 vCPUs (AMD EPYC).", "Together these used 12 vCPU-minutes."]}}